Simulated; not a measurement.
{"formula": "Mn5Sb4", "space_group": "P-6m2", "property": "Mössbauer parameters", "of": {"nucleus": "121Sb"}, "method": {"name": "r²SCAN", "program": "dft", "known_error": "In our tests its isomer shifts missed 16 measured ones by 0.5 mm/s on average, and its quadrupole couplings missed 83 measured ones of various elements, three of them Sb's, by 10% in the median."}, "notes": ["The parameters are for atoms at rest. Velocities are for the γ ray of 37.13 keV. The coupling is eQVzz, for the ground level's tabulated quadrupole moment Q of −543 mb (Stone, IAEA, INDC(NDS)-0833, 2021). A site's number counts its element's sites in the structure's order.", "The hyperfine field rests on the calculated magnetic order, leaves out its orbital and dipolar parts, and isn't given as a value. At Sb in Pd₂MnSb it was 15% too large (Phys. Rev. C 13, OSTI 7362589).", "The isomer shift is against InSb, from the density at the nucleus by a straight line that is fitted to the measured shifts of 16 sites. In our tests that line put InSb itself at +0.47 mm/s, and not at zero. How well it ranks similar crystals hasn't been tested.", "Spin–orbit coupling is left out, which can move the gradients at and beside Sb. In our tests it moved some heavy elements' by next to nothing, and Bi's in Bi₂Se₃ by over half.", "The gradients are those of the magnetic state, whose order, uneven filling of the orbitals or slight distortion can give a site a gradient or an asymmetry that the structure's symmetry forbids.", "The remaining notes are on the crystal's structure and ground state.", "r²SCAN can give a metal moments that are too large, or that the real one lacks, and can choose the wrong order.", "r²SCAN's large moments on Mn made several metals' volumes over 5% too large in our tests."], "caution": "Some of these results are doubtful; see the notes after them.", "values": {"sites": {"Sb1": {"isomer_shift_mm_per_s": 1.51, "quadrupole_coupling_mm_per_s": -6.9, "Vzz_1e21_V_per_m2": 15.7, "asymmetry": 0, "Vzz_axis": "along c", "contact_hyperfine_field_T": null}, "Sb2": {"isomer_shift_mm_per_s": -0.34, "quadrupole_coupling_mm_per_s": -0.08, "contact_hyperfine_field_T": null}, "Sb3": {"isomer_shift_mm_per_s": -0.5, "quadrupole_coupling_mm_per_s": -1.15, "Vzz_1e21_V_per_m2": 2.62, "asymmetry": 0, "Vzz_axis": "along c (towards a neighbouring Mn)", "contact_hyperfine_field_T": null}}, "mean_isomer_shift_mm_per_s": 0.04}, "structure": {"cell": {"a": 4.369, "c": 11.258}, "sites": [["Mn", "1a", 0, 0, 0], ["Mn", "2h", "1/3", "2/3", 0.1193], ["Mn", "2h", "1/3", "2/3", 0.3734], ["Sb", "1e", "2/3", "1/3", 0], ["Sb", "1f", "2/3", "1/3", 0.5], ["Sb", "2g", 0, 0, 0.2483]], "relaxed_in": "r²SCAN", "starting_structure": "a calculated one from the Alexandria database"}, "ground_state": {"method": "r²SCAN", "program": "dft", "energy_above_hull_meV_per_atom": 102, "magnetic_order": "ferromagnetic", "kind_of_order_is_decided_in_this_method": false}, "notes_on_the_results": {"notes": ["At Sb1 the calculation gives a contact hyperfine field of +21.3 T, counted as positive along the crystal's net spin moment.", "At Sb2, a coarser mesh of k-points changes the quadrupole coupling by 0.07 mm/s.", "So its gradient, in 10²¹ V/m², isn't given as a value: Vzz = +0.172 along c and η = 0.", "At Sb2 the calculation gives a contact hyperfine field of +73.5 T, counted as positive along the crystal's net spin moment.", "At Sb3 the calculation gives a contact hyperfine field of +92.2 T, counted as positive along the crystal's net spin moment.", "By Löwdin's projections, Sb1's valence shell holds 1.63 s and 3.85 p electrons, of which the p orbital along the axis of Vzz holds 1.22 electrons, and the two across it 1.32 each on average; Sb2's valence shell holds 1.81 s and 3.95 p electrons, of which the p orbital along the axis of Vzz holds 1.30 electrons, and the two across it 1.33 each on average; Sb3's valence shell holds 1.79 s and 3.86 p electrons, of which the p orbital along the axis of Vzz holds 1.25 electrons, and the two across it 1.30 each on average. These counts move charge from anions to cations, so they compare only between sites with like neighbours, and to about 0.03 electron. In our tests an imbalance of under 0.2 electron followed the gradient poorly. In a few test crystals an s electron was worth about −19 mm/s of shift, and a p electron +1.", "The remaining notes are on the crystal's structure and ground state.", "Another structure of this formula, one built by analogy with a form of V₅Sb₄, in space group I4/m, lies 30 meV per atom below the crystal.", "The magnetic order is undecided, since the lowest states are too close to rank with confidence."]}, "run_times": {"this_property": ["r²SCAN single point with electric field gradients, 2 runs (9 atoms, spin-polarised): 62 s (1,350 k-points) and 3.8 min (2,888 k-points) on 16 vCPUs.", "r²SCAN single point (9 atoms, 864 k-points, spin-polarised): 76 s on 16 vCPUs (Intel Xeon).", "Together these used 97 vCPU-minutes."]}}